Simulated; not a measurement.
{"formula": "MgPd8Ga2", "space_group": "C2/m", "property": "Bader charges", "method": {"name": "r²SCAN, with Bader's analysis of the density", "program": "our DFT code", "known_error": "In our tests on over 100 crystals, our DFT code's and VASP's mean charges of an element differed by 0.01 e in the median, and by about 0.3 e at most, in perchlorates, where our DFT code's match a calculation with all the electrons."}, "notes": ["Sites are numbered by element in the order of the structure's list, and are given only where an element's atoms differ by 0.05 e or more.", "A Bader charge is not an oxidation state: in a salt it's usually smaller, and in an alloy it also counts how the atoms share the space.", "Our own script averages the atoms' charges, and gives any maximum of the density on a bond between two like atoms of a non-metal or metalloid to those atoms.", "Electrons between the atoms, as in an electride, count as an atom's unless the density has a maximum there."], "structure": {"cell": {"a": 13.585, "b": 4.083, "c": 6.294, "beta": 109.97}, "sites": [["Mg", "2a", 0, 0, 0], ["Pd", "4i", 0.104, 0, 0.4706], ["Pd", "4i", 0.1779, 0, 0.9311], ["Pd", "4i", 0.346, 0, 0.7784], ["Pd", "4i", 0.4591, 0, 0.2705], ["Ga", "4i", 0.2828, 0, 0.3398]], "relaxed_in": "r²SCAN", "starting_structure": "a calculated one from the Alexandria database"}, "values": {"mean_charges_e": {"Mg": 1.61, "Pd": -0.38, "Ga": 0.71}, "charges_of_unlike_sites_e": {"Pd1": -0.34, "Pd2": -0.37, "Pd3": -0.42, "Pd4": -0.37}, "mean_basin_volumes_Å3": {"Mg": 5.5, "Pd": 17.0, "Ga": 11.3}}, "ground_state": {"method": "r²SCAN", "program": "our DFT code", "energy_above_hull_meV_per_atom": 30, "magnetic_order": "none"}, "run_times": {"this_property": ["Our DFT code, r²SCAN single point with Bader charges (11 atoms, 560 k-points): 28 s on 16 vCPUs (AMD EPYC)."]}}